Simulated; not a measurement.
{"material": "amorphous La₃₁Zr₃₁Y₂₀Ta₁₈ oxide", "family": "amorphous high-κ oxides", "design": {"base": "Zr", "second": "La", "second_percent": 31, "third": "Y", "third_percent": 20, "fourth": "Ta", "fourth_percent": 18, "nitrogen": 0}, "nominal_atomic_percent": {"La": 10.93, "O": 64.73, "Ta": 6.35, "Y": 7.05, "Zr": 10.93}, "method": "One cell of this glass, which learned potentials quenched from the melt and DFT then relaxed. One cell's values scatter about the glass's. Springs kept the hot anions from pairing. So fast a quench leaves more disorder than a real glass has, and the composition may really crystallise or unmix. VASP then calculated the cells in r²SCAN+rVV10 at one k-point, without spin. A cell counts as relaxed if no force is over 0.15 eV/Å. A learned potential proposes how the ions follow a strain or a field, and directions in which it slides are pinned. That can leave one cell's modulus a fifth too high. The moduli are Voigt's averages, an upper bound. Neighbours are counted within 1.32 times the cation's usual distance to its three nearest anions, and their means are over the cations. The mean bond length averages each kind of bond's median. The formation energy is from the elements' crystals and molecules, whose runs had their own cutoff and k-meshes, with no correction. The electrons' responses are plain r²SCAN's. The spectrum is of independent electrons on a finer mesh, with the empty bands raised by HSE06's shift. Tauc's line is fitted where α is 30,000 to 200,000 per cm, and no gap is given where it ends well below the cells' lowest transitions. The index is at 633 nm, from ε∞ in a finite field, with that spectrum's dispersion.", "check_against_measurements": {"summary": "Against measurements on dense films and bulk glasses of oxides and oxynitrides, this method's mean error, and its root-mean-square error in a change, were: density 1% low and 5% (45 cases); Young's modulus 18% low and 21% (29 cases); index 1% high and 3% (34 cases); dielectric constant κ 3% low and 37% (76 cases); Tauc gap 13% low and 23% (31 cases, and 1 with no value). Over amorphous materials of all sorts, they were 1% high and 2% for 50 bond lengths, and 1% high and 13% for 53 coordination numbers. No formation energy or thermal conductivity was compared.", "properties": {"density": {"bar": "met", "least_change_taken_as_resolved": "12%"}, "Young's modulus": {"bar": "missed, with an error in a change of 21% (23% among films), against a bar of 11% and 64% for predicting no change", "least_change_taken_as_resolved": "26%"}, "refractive index": {"bar": "missed, with an error in a change of 4.1% among films, against a bar of 3.5% and 19% for predicting no change", "least_change_taken_as_resolved": "7%"}, "dielectric constant κ": {"bar": "missed, with an error in a change of 37% (45% among films), against a bar of 15% and 90% for predicting no change", "least_change_taken_as_resolved": "57%"}, "Tauc gap": {"bar": "missed, with an error in a change of 23%, against a bar of 9% and 39% for predicting no change", "least_change_taken_as_resolved": "26%"}, "mean bond length": {"bar": "missed, with an error in a change of 2.7% among films, against a bar of 2% and 22% for predicting no change", "least_change_taken_as_resolved": "4%"}, "mean coordination number": {"bar": "missed, with an error in a change of 13% (15% among films), against a bar of 10% and 69% for predicting no change", "least_change_taken_as_resolved": "17%"}}}, "known_limit": "In the comparison with measurements, five of nine films with much La or Zr had a calculated κ of 1.6 to 1.8 times the measured one, though two of LaLuO₃ had a third too little. So a rise in κ that comes from adding either may not be real.", "atoms_in_the_cell": {"La": 11, "O": 64, "Ta": 6, "Y": 7, "Zr": 11}, "density_g_per_cm3": 6.207, "mean_coordination": 6.457, "mean_bond_length_angstrom": 2.282, "formation_energy_ev_per_atom": -3.633, "static_dielectric_constant": 20.553, "refractive_index": 2.082, "tauc_gap_ev": 5.177, "electronic_dielectric_constant": 4.195, "hse06_gap_between_levels_at_gamma_ev": 4.992, "failures": ["It gave no elastic constants. They came out unstable, which this method's noise can cause."], "structure_from_the_learned_potential": {"cubic_cell_side_angstrom": 11.269, "positions_angstrom": {"La": [[5.37, 5.862, 8.771], [5.078, 0.181, 7.7], [1.171, 5.592, 7.346], [1.636, 0.624, 5.743], [10.782, 3.49, 4.769], [0.993, 1.1, 2.011], [8.841, 0.143, 5.91], [10.651, 2.338, 8.249], [10.988, 9.178, 7.726], [9.387, 5.213, 1.126], [4.184, 7.959, 4.513]], "O": [[9.731, 7.488, 0.39], [10.527, 7.753, 3.474], [7.694, 6.331, 2.329], [2.44, 5.16, 2.511], [3.411, 10.147, 6.466], [10.95, 10.052, 2.003], [4.618, 5.503, 4.591], [11.215, 10.024, 5.312], [4.774, 10.008, 3.48], [10.594, 6.856, 8.565], [11.07, 1.399, 10.543], [6.735, 10.079, 6.884], [10.753, 1.495, 6.041], [7.102, 0.519, 4.471], [0.786, 0.096, 8.021], [1.782, 10.789, 3.53], [5.714, 9.748, 9.265], [7.376, 7.315, 8.194], [8.823, 2.925, 9.987], [7.444, 4.686, 7.965], [3.119, 4.699, 10.904], [1.829, 8.015, 3.559], [8.578, 9.53, 4.453], [8.824, 0.175, 11.215], [1.407, 2.411, 3.845], [5.551, 2.856, 7.451], [1.656, 7.975, 6.643], [10.303, 5.147, 3.156], [6.282, 3.412, 3.782], [2.195, 2.192, 0.128], [3.696, 1.804, 2.346], [3.496, 4.893, 7.754], [8.214, 2.189, 7.363], [6.559, 7.973, 4.163], [9.49, 7.617, 6.197], [3.703, 2.257, 5.65], [1.583, 3.128, 6.993], [3.178, 10.049, 9.128], [4.501, 7.608, 7.158], [9.567, 1.283, 2.255], [0.517, 4.248, 9.359], [2.654, 10.519, 0.6], [4.963, 7.019, 2.265], [5.907, 3.813, 10.046], [0.496, 5.685, 0.787], [8.009, 3.022, 1.204], [3.29, 1.73, 8.674], [4.921, 7.1, 10.773], [4.93, 4.459, 1.773], [10.864, 3.206, 1.042], [1.118, 5.376, 4.944], [2.381, 7.644, 9.209], [7.841, 9.401, 1.755], [10.232, 4.542, 6.93], [5.182, 9.488, 0.761], [7.853, 9.053, 10.417], [7.895, 5.668, 5.328], [11.168, 9.427, 10.325], [6.663, 1.103, 9.325], [4.771, 0.789, 0.025], [2.43, 7.684, 0.605], [8.982, 10.119, 8.116], [6.415, 0.439, 2.037], [8.637, 2.612, 4.593]], "Ta": [[7.36, 9.17, 8.453], [3.067, 8.651, 7.645], [7.183, 2.858, 8.948], [3.47, 3.05, 7.355], [0.444, 9.356, 3.621], [9.489, 1.904, 0.406]], "Y": [[0.497, 7.315, 10.567], [7.164, 3.601, 5.887], [3.432, 3.498, 3.738], [1.821, 0.395, 9.943], [4.391, 2.873, 0.239], [6.655, 7.8, 0.873], [6.657, 10.987, 11.098]], "Zr": [[1.179, 3.933, 11.128], [3.594, 6.052, 1.08], [7.593, 1.972, 2.994], [9.633, 9.483, 0.408], [8.982, 6.068, 7.352], [6.855, 10.042, 3.455], [3.632, 8.918, 10.829], [6.046, 5.423, 3.237], [0.774, 6.184, 3.195], [8.596, 7.482, 4.371], [4.227, 11.208, 1.851]]}}, "structure_relaxed_by_dft": {"cubic_cell_side_angstrom": 11.209, "positions_angstrom": {"La": [[5.321, 5.813, 8.73], [5.038, 0.218, 7.662], [1.195, 5.579, 7.262], [1.651, 0.644, 5.667], [10.71, 3.477, 4.721], [0.989, 1.121, 1.992], [8.808, 0.139, 5.855], [10.627, 2.348, 8.214], [11.006, 9.206, 7.714], [9.296, 5.187, 1.098], [4.143, 7.928, 4.515]], "O": [[9.599, 7.457, 0.311], [10.509, 7.746, 3.363], [7.661, 6.331, 2.279], [2.363, 4.995, 2.338], [3.396, 10.105, 6.427], [10.924, 10.04, 1.97], [4.48, 5.491, 4.555], [11.191, 9.978, 5.259], [4.75, 9.949, 3.505], [10.55, 6.858, 8.544], [11.009, 1.35, 10.537], [6.691, 10.077, 6.844], [10.704, 1.498, 6.001], [7.035, 0.501, 4.47], [0.778, 0.14, 7.991], [1.881, 10.706, 3.464], [5.624, 9.679, 9.211], [7.331, 7.277, 8.147], [8.808, 2.96, 9.964], [7.434, 4.674, 7.932], [3.164, 4.692, 10.793], [1.856, 7.934, 3.504], [8.55, 9.426, 4.431], [8.751, 0.179, 11.165], [1.398, 2.373, 3.857], [5.524, 2.855, 7.447], [1.678, 7.928, 6.572], [10.162, 5.211, 3.188], [6.135, 3.342, 3.822], [2.172, 2.213, 0.151], [3.672, 1.789, 2.343], [3.478, 4.89, 7.665], [8.2, 2.16, 7.354], [6.528, 7.907, 4.148], [9.449, 7.371, 6.066], [3.696, 2.192, 5.648], [1.555, 3.124, 6.97], [3.104, 9.982, 9.079], [4.533, 7.571, 7.12], [9.519, 1.277, 2.27], [0.528, 4.322, 9.386], [2.6, 10.437, 0.608], [4.98, 6.992, 2.285], [5.902, 3.807, 10.026], [0.414, 5.728, 0.851], [7.929, 3.003, 1.212], [3.273, 1.736, 8.671], [4.938, 7.039, 10.725], [4.939, 4.428, 1.797], [10.817, 3.217, 1.065], [1.169, 5.312, 4.86], [2.367, 7.557, 9.133], [7.826, 9.359, 1.746], [10.157, 4.518, 6.885], [5.138, 9.421, 0.801], [7.797, 9.056, 10.34], [7.588, 5.545, 4.983], [11.147, 9.387, 10.258], [6.64, 1.094, 9.301], [4.67, 0.746, 0.016], [2.437, 7.596, 0.602], [8.954, 10.025, 8.031], [6.343, 0.435, 2.036], [8.564, 2.583, 4.563]], "Ta": [[7.295, 9.132, 8.406], [3.084, 8.6, 7.607], [7.172, 2.853, 8.924], [3.445, 3.034, 7.326], [0.494, 9.309, 3.568], [9.441, 1.894, 0.434]], "Y": [[0.498, 7.277, 10.518], [7.119, 3.559, 5.86], [3.451, 3.504, 3.713], [1.826, 0.407, 9.931], [4.385, 2.844, 0.264], [6.65, 7.752, 0.852], [6.581, 10.936, 11.066]], "Zr": [[1.225, 3.994, 11.153], [3.681, 5.992, 1.08], [7.472, 1.97, 2.988], [9.584, 9.465, 0.402], [9.004, 6.07, 7.457], [6.827, 9.966, 3.452], [3.606, 8.871, 10.786], [6.07, 5.439, 3.361], [0.773, 6.139, 3.109], [8.563, 7.362, 4.235], [4.148, 11.11, 1.897]]}}, "run_times": ["melt and quench on the learned potential PET-MAD-S 1.6 (with VASP's single points, to correct its pressure), 6 runs (96 to 100 atoms): 5,283 to 7,937 s each on 4 vCPUs (AMD EPYC, Intel Xeon).", "r²SCAN+rVV10 relaxation in VASP, 6 runs (96 to 100 atoms): 491 to 1,567 s each on 16 vCPUs (AMD EPYC, Intel Xeon).", "r²SCAN response to a field in VASP, 4 runs (99 to 100 atoms): 3,321 to 5,144 s each on 16 vCPUs (AMD EPYC, Intel Xeon).", "r²SCAN+rVV10 force constants in VASP, 4 runs (99 to 100 atoms): 675 to 1,147 s each on 16 vCPUs (AMD EPYC).", "r²SCAN+rVV10 elastic constants in VASP, 5 runs (96 to 100 atoms): 981 to 1,825 s each on 16 vCPUs (AMD EPYC, Intel Xeon).", "HSE06 levels in VASP, 4 runs (99 to 100 atoms): 418 to 661 s each on 16 vCPUs (AMD EPYC).", "r²SCAN optical spectrum in VASP, 4 runs (99 to 100 atoms): 1,320 to 1,653 s each on 16 vCPUs (AMD EPYC, Intel Xeon).", "r²SCAN response to a field in VASP (again, by damped steps, as the Born charges had missed their sum rule) (99 atoms): 3,308 s on 16 vCPUs (AMD EPYC).", "r²SCAN+rVV10 elastic constants in VASP, with no result: 2,254 s on 16 vCPUs (Intel Xeon)."]}